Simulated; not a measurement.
{"formula": "MgMnInO4", "space_group": "P4_122", "property": "electric field gradients and quadrupole couplings", "method": {"name": "r²SCAN+U (U = 1.7 eV on Mn)", "program": "dft", "known_error": "In our tests on 74 crystals, none a known magnet or with a U, 83 quadrupole couplings lay typically 10% from the measured ones, but small ones can be far off, and in four salts with nearly degenerate d orbitals Fe's Mössbauer splittings were mostly 1.6 to 3 times too large."}, "notes": ["The gradients are for atoms at rest. Vzz is the tensor's principal value of largest size. A coupling is the size of eQVzz/h, for the isotope's tabulated quadrupole moment Q (Stone, IAEA, INDC(NDS)-0833, 2021). A site's number counts its element's sites in the structure's order.", "Spin–orbit coupling is left out, which can move the gradients at and beside In. In our tests it moved some heavy elements' by next to nothing, and Bi's in Bi₂Se₃ by over half.", "The gradients are those of the magnetic state, whose order, uneven filling of the orbitals or slight distortion can give a site a gradient or an asymmetry that the structure's symmetry forbids. Where it makes a site's atoms differ, the largest is given. An NQR line leaves out the hyperfine field of that order, which would split it.", "The remaining notes are on the crystal's structure and ground state.", "In our tests on oxides, the gap in r²SCAN with a U missed measured ones by 0.5 eV on average, and was about as often too wide as too narrow.", "r²SCAN+U can choose the wrong magnetic order, or give one to a crystal that really has none."], "caution": "Some of these results are doubtful; see the notes after them.", "structure": {"cell": {"a": 6.05, "c": 9.06}, "sites": [["Mg", "4c", 0.243, 0.243, 0.375], ["Mn", "4a", 0, 0.2422, 0], ["In", "4b", 0.5, 0.2405, 0], ["O", "8d", 0.0185, 0.2301, 0.7551], ["O", "8d", 0.2325, 0.4773, -0.0023]], "relaxed_in": "r²SCAN+U (U = 1.7 eV on Mn)", "starting_structure": "a calculated one from the Open Quantum Materials Database"}, "values": {"sites": {"Mg": {"Vzz_1e21_V_per_m2": 0.37, "asymmetry": 0.66, "isotope": "25Mg", "quadrupole_coupling_size_MHz": 1.79, "highest_NQR_line_MHz": 0.499}, "Mn": {"Vzz_1e21_V_per_m2": -4.52, "asymmetry": 0.08, "isotope": "55Mn", "quadrupole_coupling_size_MHz": 36.1, "highest_NQR_line_MHz": 10.8}, "In": {"Vzz_1e21_V_per_m2": 8.9, "asymmetry": 0.94, "Vzz_axis": "along c (towards a neighbouring O)", "isotope": "115In", "quadrupole_coupling_size_MHz": 166, "highest_NQR_line_MHz": 25.6}, "O1": {"Vzz_1e21_V_per_m2": 3.46, "asymmetry": 0.9, "isotope": "17O", "quadrupole_coupling_size_MHz": 2.14, "highest_NQR_line_MHz": 0.576}, "O2": {"Vzz_1e21_V_per_m2": 1.78, "asymmetry": 0.46, "isotope": "17O", "quadrupole_coupling_size_MHz": 1.1, "highest_NQR_line_MHz": 0.318}}}, "ground_state": {"method": "r²SCAN+U", "program": "dft", "energy_above_hull_meV_per_atom": 62, "magnetic_order": "antiferromagnetic"}, "notes_on_the_results": {"notes": ["By Löwdin's projections, In's p orbital along the axis of Vzz holds 0.42 electrons, and the two across it 0.43 each on average. These counts move charge from anions to cations, so they compare only between sites with like neighbours, and to about 0.03 electron. In our tests an imbalance of under 0.2 electron followed the gradient poorly.", "Where the asymmetry is near 1, Vzz's sign and axis say little.", "The remaining notes are on the crystal's structure and ground state.", "The electrons with a U may settle in several states, and this is the lowest that a search found in this cell."]}, "run_times": {"this_property": ["r²SCAN+U single point with electric field gradients (56 atoms, 54 k-points, spin-polarised): 40 s on 16 vCPUs (AMD EPYC).", "r²SCAN+U single point (56 atoms, 54 k-points, spin-polarised): 97 s on 16 vCPUs (Intel Xeon).", "Together these used 37 vCPU-minutes."]}}